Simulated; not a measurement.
{"formula": "Ca5Au6In", "space_group": "Immm", "property": "Bader charges", "method": {"name": "r²SCAN, with Bader's analysis of the density", "program": "our DFT code", "known_error": "In our tests on over 100 crystals, our DFT code's and VASP's mean charges of an element differed by 0.01 e in the median, and by about 0.3 e at most, in perchlorates, where our DFT code's match a calculation with all the electrons."}, "notes": ["Sites are numbered by element in the order of the structure's list, and are given only where an element's atoms differ by 0.05 e or more.", "A Bader charge is not an oxidation state: in a salt it's usually smaller, and in an alloy it also counts how the atoms share the space.", "Our own script averages the atoms' charges, and gives any maximum of the density on a bond between two like atoms of a non-metal or metalloid to those atoms.", "Electrons between the atoms, as in an electride, count as an atom's unless the density has a maximum there.", "The values leave out spin–orbit coupling."], "structure": {"cell": {"a": 5.051, "b": 7.208, "c": 15.039}, "sites": [["Ca", "2a", 0, 0, 0], ["Ca", "4i", 0, 0, 0.3401], ["Ca", "4j", 0.5, 0, 0.1689], ["Au", "4h", 0, 0.2576, 0.5], ["Au", "8l", 0, 0.2484, 0.1668], ["In", "2d", 0.5, 0, 0.5]], "relaxed_in": "r²SCAN", "starting_structure": "a calculated one from the Alexandria database"}, "values": {"mean_charges_e": {"Ca": 1.4, "Au": -1.22, "In": 0.32}, "charges_of_unlike_sites_e": {"Au1": -1.18, "Au2": -1.24}, "mean_basin_volumes_Å3": {"Ca": 13.3, "Au": 30.8, "In": 22.3}}, "ground_state": {"method": "r²SCAN", "program": "our DFT code", "energy_above_hull_meV_per_atom": 60, "magnetic_order": "none"}, "run_times": {"this_property": ["Our DFT code, r²SCAN single point with Bader charges (12 atoms, 320 k-points): 12 s on 16 vCPUs (AMD EPYC)."]}}